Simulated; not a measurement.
{"formula": "Na3Yb2CrO6", "space_group": "C2/m", "property": "Bader charges", "method": {"name": "r²SCAN+U (U = 1 eV on Cr), with Bader's analysis of the density", "program": "our DFT code", "known_error": "In our tests on over 100 crystals, our DFT code's and VASP's mean charges of an element differed by 0.01 e in the median, and by about 0.3 e at most, in perchlorates, where our DFT code's match a calculation with all the electrons."}, "notes": ["A Bader charge is not an oxidation state: in a salt it's usually smaller, and in an alloy it also counts how the atoms share the space.", "Our own script averages the atoms' charges, and gives any maximum of the density on a bond between two like atoms of a non-metal or metalloid to those atoms.", "The values leave out spin–orbit coupling.", "The remaining notes are on the crystal's structure and ground state.", "r²SCAN binds trivalent Yb too weakly, by about 0.6 eV for each Yb atom beyond its usual error, and divalent YbCl₂ by 0.4, in our tests against measurement. It also puts Yb's filled 4f levels too high, which narrows the gap of a compound of divalent Yb or closes it.", "Beside the open 4f shell of trivalent Ce, Eu or Yb, the gap in r²SCAN+U usually opens at the 4f levels, and was 4 to 8 times too narrow in our tests on five oxides.", "r²SCAN+U can choose the wrong magnetic order, or give one to a crystal that really has none."], "caution": "The crystal's structure or ground state is in some doubt; see the notes after the results.", "values": {"mean_charges_e": {"Na": 0.86, "Yb": 2.05, "Cr": 1.81, "O": -1.42}, "mean_basin_volumes_Å3": {"Na": 8.1, "Yb": 12.1, "Cr": 8.3, "O": 14.9}}, "structure": {"cell": {"a": 5.58, "b": 9.673, "c": 5.725, "beta": 108.75}, "sites": [["Na", "2a", 0, 0, 0], ["Na", "4g", 0, 0.3414, 0], ["Yb", "4h", 0, 0.167, 0.5], ["Cr", "2d", 0, 0.5, 0.5], ["O", "4i", 0.2559, 0, 0.7041], ["O", "8j", 0.2241, 0.3444, 0.7076]], "relaxed_in": "r²SCAN+U (U = 1 eV on Cr)", "starting_structure": "a calculated one from the Open Quantum Materials Database"}, "ground_state": {"method": "r²SCAN+U", "program": "our DFT code", "energy_above_hull_meV_per_atom": 42, "magnetic_order": "antiferromagnetic", "kind_of_order_is_decided_in_this_method": false}, "notes_on_the_results": {"notes": ["The remaining notes are on the crystal's structure and ground state.", "The magnetic order is undecided, since the lowest states are too close to rank with confidence.", "A further run with spin–orbit coupling ended with markedly other moments than the ground state's, which may or may not be the coupling's doing."]}, "run_times": {"this_property": ["Our DFT code, r²SCAN+U single point with Bader charges (24 atoms, 147 k-points, spin-polarised): 3.3 min on 16 vCPUs (Intel Xeon)."]}}